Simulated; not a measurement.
{"formula": "CrBr2Cl", "space_group": "C2/m", "property": "magnetic ground state among collinear orders", "method": {"name": "r²SCAN+U+rVV10 (U = 1 eV on Cr)", "program": "dft", "known_error": "On oxides and halides with a U in our tests, it told rightly whether a magnet has a net moment or is an antiferromagnet in 158 of 184, missed measured ordered moments by 0.3 μB on average, and gave an order to 10 of 11 that really have none. Its competing phases and elements may have used any of our builds. Put on one zero, their energies agreed within 0.13 meV per atom in nine of ten, but about one magnetic run in fifty ended in another state."}, "notes": ["The moments are spins alone, and a site's is that within a sphere whose radius is about 0.4 of its atom's shortest bond.", "In our tests on five chlorides and bromides, the gap in r²SCAN with a U was up to 1.5 eV too narrow."], "caution": "Some of these results are doubtful; see the notes after them.", "structure": {"cell": {"a": 6.301, "b": 10.645, "c": 6.412, "beta": 108.33}, "sites": [["Cr", "4g", 0, 0.163, 0], ["Br", "8j", 0.2506, 0.1742, 0.7646], ["Cl", "4i", 0.2098, 0, 0.2208]], "relaxed_in": "r²SCAN+U+rVV10 (U = 1 eV on Cr)", "starting_structure": "a calculated one from the Open Quantum Materials Database"}, "values": {"magnetic_order": "ferromagnetic", "kind_of_order_is_decided_in_this_method": false, "net_moment_μB_per_formula_unit": 3.0, "magnetisation_T": 0.34, "site_moments_μB": {"Cr": 2.8, "Br": -0.05}, "list_of_orders": [{"order": "parallel spins", "energy_meV_per_magnetic_atom": 0}, {"order": "spins opposed in none of the Cr–Cr pairs at 3.47 Å, none at 3.65 Å and all at 6.41 Å", "energy_meV_per_magnetic_atom": 0.3}, {"order": "spins opposed in all of the Cr–Cr pairs at 3.47 Å, none at 3.65 Å and none at 6.41 Å", "energy_meV_per_magnetic_atom": 5.2}, {"order": "spins opposed in all of the Cr–Cr pairs at 3.47 Å, none at 3.65 Å and all at 6.41 Å", "energy_meV_per_magnetic_atom": 5.6}]}, "ground_state": {"method": "r²SCAN+U+rVV10", "program": "dft", "energy_above_hull_meV_per_atom": 5}, "notes_on_the_results": {"notes": ["By their coarse meshes of k-points, the list's energies can be several meV off.", "The magnetic order is undecided, since the lowest states are too close to rank with confidence. One of them has opposed spins and no net moment, and the values are for another.", "This is the lowest state found from 14 collinear starts. The list's distances and energies, per Cr, are from rougher runs with fewer k-points, on the structure relaxed from parallel spins. With the full k-points, and relaxed only where that promised a gain, the best other state lies 0.3 meV per Cr higher. The gap depends on the order: in r²SCAN+U+rVV10 and on the same k-points, another state, with opposed spins and no net moment, has a gap that is 0.21 eV wider. The list leaves out further states, from +6.6 up."]}}